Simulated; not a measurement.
{"molecule": "AlFI", "what": "The cross section and rate for the ionisation of fluoroiodoaluminium by electrons, with its polarisability, in the gas", "formula": "AlFI", "about": "Each species is calculated as one molecule in vacuum, in its lowest form found. Molecules are chosen to fill series, and some have never been made.", "series": ["The ions of MFI, in the gas", "The ions of AlIX, in the gas", "The ions of AlFX, in the gas", "The ions of AlFₙI, in the gas", "The ions of AlF₂₋ₙIₙ, in the gas", "The ions of AlFIₙ, in the gas"], "method": {"structure": "The lowest form found of the neutral, a doublet, from starts that the learned potential OrbMol-v2 proposed. It was relaxed in ωB97X-D3(BJ), in PySCF.", "cross_section": "The binary-encounter-Bethe (BEB) model of Kim and Rudd (Phys. Rev. A 50, 3954), a formula with no fitted constant, on the binding and kinetic energies of Hartree–Fock orbitals from PySCF 2.15.1. Those are in def2-TZVP. The level with the largest share (93%) of the orbital that ωB97X-D3(BJ)'s ion lacks is moved to ωB97M-V's vertical ionisation energy, as is any that lies above that, and the others keep Hartree–Fock's energies, which are often too deep. The rates depend strongly on those levels, so they're rougher than the peak. It's the total over all the ions that a collision gives, but leaves out excitation followed by autoionisation. Orbitals of like energies are listed together. Atoms beyond Ne have that basis uncontracted, and SBKJC core potentials, after Huo and Kim (Chem. Phys. Lett. 319, 576). Ionisation from those cores is left out.", "on_G₀W₀'s_levels": "The same sum, on ωB97X-D3(BJ)'s orbitals in that basis, with their binding energies from PySCF's G₀W₀ (density-fitted, by analytic continuation), and with no level moved. Each estimates a band of the photoelectron spectrum, without spin–orbit coupling, though beyond about 20 eV a real band often breaks up into satellites. Levels that DFT puts deeper than 40 eV only keep DFT's energies, and are marked so. A level's make-up is Löwdin's, in the free atoms' orbitals. Each spin has levels of its own, which only roughly stand for the ion's multiplets.", "dipole_and_polarisability": "ωB97M-V without its VV10 term, in PySCF, with all electrons in x2c-TZVPPall and diffuse functions. The polarisability is the electronic part alone, from the dipole in small static fields."}, "checks_against_measurements": ["On 13 measured peak cross sections of main-group molecules (etchants, CO2 and halides of Si, Ga, Ge and Sn), BEB on Hartree–Fock's levels is off by a mean of 1.54 Å² (20.6%), and it misses the limits that were set beforehand (20% in values, 50% in their differences, and 85% of those with the right sign). Its mean signed error is -9.8%, and its largest is 3.71 Å². Its differences between related molecules are 38% off, and 10 of the 11 that are clearly not zero have the right sign. On those 13, BEB on G₀W₀'s levels is off by 22.7%, and misses the limits too. On 7 more (alcohols, oxides of nitrogen and C2H2), which are too few to judge, the two are off by 12.5% and 20.6%, or 16.1% and 19.5% with a rough value for SiMe4.", "The rates, and the cross sections away from the peak, aren't checked.", "On 240 measured photoelectron bands up to 20 eV, of 50 small closed-shell molecules with no metal (matched in order), G₀W₀ is off by a mean of 0.24 eV (1.6%) and at most 1.0 eV, which passes the limit of 3% that was set beforehand. On 58 measured first bands of closed shells, many with heavy atoms, G₀W₀ is off by a mean of 0.15 eV (1.3%) and at most 0.5 eV, which passes the limit of 3% that was set beforehand. Radicals' aren't checked.", "On 16 measured polarisabilities (of hydrides, halides, three metallocenes and OsO4), ωB97M-V is off by a mean of 0.31 Å³ (3.6%), which passes the limit of 6% that was set beforehand, as do its trends. It had no case like this one, so this counts as unchecked."], "vertical_ionisation_energy_eV": {"ωB97M-V": 8.49, "PBE0-D3(BJ)": 8.66, "r²SCAN-D4": 8.67, "B2GP-PLYP-D3(BJ)": 8.54, "CCSD(T)": 8.5}, "Hartree–Fock_orbitals_[binding_eV,kinetic_eV,electrons]": [[9.2, 13.8, 1, "moved to the ionisation energy"], [10.6, 12.7, 4], [12.5, 14.6, 1], [13.5, 14.8, 1], [17.2, 79.5, 4], [18.5, 75.7, 1], [18.9, 75.1, 1], [24.5, 10.0, 2], [42.1, 104.0, 2], [714.7, 1013.4, 2]], "BEB_cross_section_Å²": {"10 eV": 0.233, "12 eV": 1.01, "15 eV": 2.56, "20 eV": 4.69, "30 eV": 7.22, "50 eV": 8.74, "70 eV": 8.76, "100 eV": 8.18, "200 eV": 6.18, "500 eV": 3.53, "1000 eV": 2.12}, "its_peak": {"eV": 60, "Å²": 8.84}, "BEB_rate_coefficient_for_Maxwellian_electrons_m³_per_s": {"kT = 2 eV": {"value": 4.9e-16, "with_the_methods'_highest_and_lowest_ionisation_energies": [4.6e-16, 4.9e-16]}, "kT = 3 eV": {"value": 3.3e-15, "with_the_methods'_highest_and_lowest_ionisation_energies": [3.2e-15, 3.3e-15]}, "kT = 5 eV": {"value": 1.8e-14, "with_the_methods'_highest_and_lowest_ionisation_energies": [1.8e-14, 1.8e-14]}, "kT = 10 eV": {"value": 7.7e-14, "with_the_methods'_highest_and_lowest_ionisation_energies": [7.6e-14, 7.7e-14]}}, "on_G₀W₀'s_levels": {"G₀W₀_levels_[binding_eV,kinetic_eV,electrons,make-up]": [[8.9, 15.7, 1, "41% Al 3s, 25% I 5p"], [10.4, 13.3, 4, "93% I 5p"], [12.2, 18.5, 1, "68% I 5p"], [12.9, 20.2, 1, "59% I 5p, 20% Al 3s"], [15.2, 78.8, 4, "94% F 2p"], [16.7, 72.1, 2, "84% F 2p"], [21.4, 10.2, 2, "85% I 5s"], [36.2, 104.8, 2, "89% F 2s"], [673.1, 1012.9, 2, "100% F 1s", "DFT's"]], "BEB_cross_section_Å²": {"10 eV": 0.148, "12 eV": 0.989, "15 eV": 2.57, "20 eV": 4.89, "30 eV": 7.64, "50 eV": 9.29, "70 eV": 9.33, "100 eV": 8.73, "200 eV": 6.61, "500 eV": 3.78, "1000 eV": 2.27}, "its_peak": {"eV": 60, "Å²": 9.4}, "BEB_rate_coefficient_for_Maxwellian_electrons_m³_per_s": {"kT = 2 eV": 4.7e-16, "kT = 3 eV": 3.3e-15, "kT = 5 eV": 1.8e-14, "kT = 10 eV": 8.1e-14}, "agreement": "Its first level, at 8.87 eV, is 4% above ωB97M-V's vertical ionisation energy without its spin–orbit shift. Its peak is 6% above that on Hartree–Fock's levels, and its rate at kT = 3 eV is within 1% of theirs."}, "in_ωB97M-V": {"dipole_moment_D": 1.69, "mean_polarisability_Å³": 10.2}, "atoms_in_ωB97X-D3(BJ)_Å": "Al 0.000 0.000 0.000; F 1.241 -1.093 -0.072; I -0.516 1.027 2.180", "run_times": ["ωB97X-D3(BJ) relaxations of a neutral species, with its vibrations, and its single points in four functionals and with spin–orbit coupling, and its ions at that structure, its Hartree–Fock orbitals and its dipole in small fields, in PySCF (3 atoms): 125 s on 4 vCPUs (Intel Xeon).", "ωB97X-D3(BJ) single points of a neutral and its cation, with the neutral's Hartree–Fock orbitals and G0W0 levels, in PySCF (3 atoms): 43 s on 4 vCPUs (Intel Xeon)."]}